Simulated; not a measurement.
{"formula": "CaYNi4P4", "space_group": "P4/mmm", "property": "electric field gradients and quadrupole couplings", "method": {"name": "r²SCAN", "program": "our DFT code", "known_error": "In our tests on 74 crystals, 83 quadrupole couplings of various elements lay typically 10% from the measured ones, and within 25% four times in five, though small ones can be far off."}, "notes": ["The gradients are for atoms at rest. Vzz is the tensor's principal value of largest size. A coupling is the size of eQVzz/h, for the isotope's tabulated quadrupole moment Q (Stone, IAEA, INDC(NDS)-0833, 2021). A site's number counts its element's sites in the structure's order.", "The gradient at Ni is less sure than the known error says. In our repeats of gradients over 0.3 × 10²¹ V/m² that passed our other checks, our DFT code's and VASP's sizes differed by over a quarter at 17 of 48 sites of Ni and 12 of 44 of Ir, against 4% of all others."], "caution": "Some of these results are doubtful; see the notes after them.", "structure": {"cell": {"a": 3.874, "c": 9.324}, "sites": [["Ca", "1a", 0, 0, 0], ["Y", "1d", 0.5, 0.5, 0.5], ["Ni", "4i", 0, 0.5, 0.2513], ["P", "2g", 0, 0, 0.3758], ["P", "2h", 0.5, 0.5, 0.1247]], "relaxed_in": "r²SCAN", "starting_structure": "a calculated one, made by putting other elements into a structure from the Materials Project or the Crystallography Open Database and relaxing it with the learned potential PET-OMat"}, "values": {"sites": {"Ca": {"Vzz_1e21_V_per_m2": -0.55, "asymmetry": 0.0, "Vzz_axis": "along c", "isotope": "43Ca", "quadrupole_coupling_size_MHz": 0.547, "highest_NQR_line_MHz": 0.117}, "Y": {"Vzz_1e21_V_per_m2": -1.69, "asymmetry": 0.0}, "Ni": {"Vzz_1e21_V_per_m2": 1.21, "asymmetry": 0.71, "isotope": "61Ni", "quadrupole_coupling_size_MHz": 4.74, "highest_NQR_line_MHz": 2.56}, "P1": {"Vzz_1e21_V_per_m2": 5.67, "asymmetry": 0.0}, "P2": {"Vzz_1e21_V_per_m2": 6.7, "asymmetry": 0.0}}}, "ground_state": {"method": "r²SCAN", "program": "our DFT code", "energy_above_hull_meV_per_atom": 0, "magnetic_order": "none"}, "notes_on_the_results": {"notes": ["At Y, Ni, P1 and P2, a coarser mesh of k-points may change the gradient by up to a quarter, or by 0.04 × 10²¹ V/m² where it is small."]}, "run_times": {"this_property": ["Our DFT code, r²SCAN single point with electric field gradients (10 atoms, 2,700 k-points): 21 s on 16 vCPUs (AMD EPYC).", "Our DFT code, r²SCAN single point with electric field gradients (10 atoms, 1,352 k-points): 40 s on 4 vCPUs (AMD EPYC).", "Together these used 8.3 vCPU-minutes."]}}